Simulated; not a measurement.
{"formula": "LiTc2Br8", "space_group": "P1", "property": "relaxed structure and formation energy", "method": {"name": "r²SCAN+rVV10", "program": "dft", "known_error": "On layered crystals in our tests, it missed measured formation enthalpies by 0.08 eV per atom and volumes by 1.9% on average. Its competing phases and elements may have used any of our builds. Put on one zero, their energies agreed within 0.13 meV per atom in nine of ten, but about one magnetic run in fifty ended in another state."}, "notes": ["The hull is built from a list of measured and predicted phases of these elements, in the same method. Most of those were relaxed by a learned potential and then loosely by DFT, which in a few left the potential's cell as it was.", "In our tests the cohesive energies of 22 transition metals missed by 0.4 eV per atom on average, and a compound carries its elements' errors in proportion.", "The density takes Tc's mass number as 98.", "A label such as Tc1 counts that element's sites, in the structure's order.", "The formation energy is relative to bcc Li, hcp Tc and solid Br₂.", "Our list of phases has no other structure of this formula, so none was compared.", "Technetium has no stable isotope, so this crystal is radioactive.", "Its gap is called direct or indirect in the zone of the magnetic cell, which is twice as large as the crystal's primitive cell and folds its bands.", "Without a U, the gap in r²SCAN+rVV10 of a compound with moments on an open d shell can be several times too narrow.", "r²SCAN+rVV10 can choose the wrong magnetic order, or give one to a crystal that really has none."], "caution": "Some of these results are doubtful; see the notes after them.", "values": {"formation_energy_eV_per_atom": -0.759, "energy_above_hull_meV_per_atom": 20, "cohesive_energy_eV_per_atom": 3.19, "band_gap_eV": 0.56, "gap_is_direct": false, "least_direct_gap_eV": 0.65, "density_g_per_cm3": 4.77, "volume_Å3_per_atom": 26.63, "magnetic_order": "antiferromagnetic", "kind_of_order_is_decided_in_this_method": true, "net_moment_μB_per_formula_unit": 0.0, "dimensions_of_bonding": 2, "is_polar": true, "nearest_neighbours_Å": {"Tc–Br": 2.45, "Li–Br": 2.56}, "neighbours": {"Li": "6 Br at 2.56 to 2.93 Å [LiBr₆ octahedron, uneven bonds, angles 80 to 102°]", "Tc1 and Tc2": "6 Br at 2.45 to 2.61 Å [TcBr₆ octahedron, angles 84 to 95°]", "Br1 and Br7": "2 Tc at 2.52 to 2.61 Å and 1 Li at 2.76 to 2.93 Å", "Br2, Br3, Br5 and Br8": "1 Tc at 2.45 to 2.50 Å and 1 Li at 2.56 to 2.70 Å", "Br4 and Br6": "2 Tc at 2.50 to 2.59 Å (86 to 96° apart)"}, "shortest_distances_of_other_pairs_Å": {"Tc–Tc": 3.46, "Li–Tc": 3.56}, "lowest_mixture_of_other_formulas": [{"formula": "TcBr4", "space_group": "Pbca", "share_of_atoms": 0.568, "formation_energy_eV_per_atom": -0.566, "structure_is_from": "the Materials Project"}, {"formula": "Li2TcBr6", "space_group": "R-3", "share_of_atoms": 0.409, "formation_energy_eV_per_atom": -1.119, "structure_is_from": "our own calculations"}, {"formula": "Tc", "share_of_atoms": 0.023}], "energy_above_that_mixture_meV_per_atom": 20}, "structure": {"cell": {"a": 6.288, "b": 6.548, "c": 7.566, "alpha": 107.43, "beta": 89.35, "gamma": 99.48}, "sites": [["Li", "1a", 0, 0, 0], ["Tc", "1a", -0.0352, 0.9936, 0.4679], ["Tc", "1a", 0.4978, 1.0022, 0.7138], ["Br", "1a", 0.1152, 0.7687, 0.6547], ["Br", "1a", 0.0873, 0.747, 0.1789], ["Br", "1a", 0.3714, 0.2444, 1.0044], ["Br", "1a", 0.3492, 0.221, 0.5259], ["Br", "1a", 0.6034, 0.7669, 0.8842], ["Br", "1a", 0.6073, 0.7482, 0.4097], ["Br", "1a", 0.8572, 0.2505, 0.7743], ["Br", "1a", 0.8634, 0.2358, 0.3039]], "relaxed_in": "r²SCAN+rVV10", "before_relaxation": {"source": "a calculated one from the Alexandria database", "space_group": "P1", "cell": {"a": 6.089, "b": 7.299, "c": 7.914, "alpha": 105.3, "beta": 93.15, "gamma": 97}, "sites": [["Li", "1a", 0, 0, 0], ["Tc", "1a", 0.0691, 0.9956, 0.4673], ["Tc", "1a", 0.4812, 0.9897, 0.6618], ["Br", "1a", 0.1444, 0.7462, 0.6192], ["Br", "1a", 0.1567, 0.7838, 0.1818], ["Br", "1a", 0.3848, 0.1938, 0.9492], ["Br", "1a", 0.4049, 0.2372, 0.5114], ["Br", "1a", 0.64, 0.7762, 0.836], ["Br", "1a", 0.6633, 0.8084, 0.3922], ["Br", "1a", 0.8851, 0.1845, 0.7382], ["Br", "1a", 0.9148, 0.2132, 0.2952]]}}, "notes_on_the_results": {"notes": ["DFT reaches this structure both by itself and after a learned potential has taken the relaxation's first steps. No distortion of lower symmetry was looked for, except any that an order of spins or orbitals brings, so the crystal may be unstable against one.", "The crystal's relaxation moved far from the starting structure.", "Through its 6 Br, Li shares edges with 4 Tc. Through its 6 Br, each Tc shares edges with 2 Li and 2 Tc.", "The strongest bonds, judged by their lengths, form layers, and the shortest contact between those is Br–Br at 3.79 Å."]}, "run_times": {"relaxation_and_ground_state": ["The learned potential PET-MAD, first guess at the structure, which DFT may not use (11 atoms): 16 s on 4 vCPUs (AMD EPYC).", "r²SCAN+rVV10 single point, 44 runs: from 9 s (11 atoms, 72 k-points, light settings) to 46 s (22 atoms, 60 k-points, spin-polarised, light settings) on 16 vCPUs (Intel Xeon), summing to 16 min.", "r²SCAN+rVV10 relaxation, 14 runs (spin-polarised): from 18 s (11 atoms, 36 k-points, 2 steps) to 2.8 min (22 atoms, 36 k-points, 15 steps) on 16 vCPUs (Intel Xeon), summing to 16 min.", "r²SCAN+rVV10 single point with band energies, 2 runs (22 atoms, 72 k-points, spin-polarised): 1.8 min (bands at 48 k-points) and 2.3 min (bands at 138 k-points) on 16 vCPUs (Intel Xeon).", "Together these used 9.6 vCPU-hours."]}}